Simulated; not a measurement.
{"formula": "PtCuZnAl", "space_group": "F-43m", "property": "Bader charges", "method": {"name": "r²SCAN, with Bader's analysis of the density", "program": "our DFT code", "known_error": "In our tests on over 100 crystals, our DFT code's and VASP's mean charges of an element differed by 0.01 e in the median, and by about 0.3 e at most, in perchlorates, where our DFT code's match a calculation with all the electrons."}, "notes": ["A Bader charge is not an oxidation state: in a salt it's usually smaller, and in an alloy it also counts how the atoms share the space.", "Our own script averages the atoms' charges, and gives any maximum of the density on a bond between two like atoms of a non-metal or metalloid to those atoms.", "Electrons between the atoms, as in an electride, count as an atom's unless the density has a maximum there.", "The values leave out spin–orbit coupling."], "values": {"mean_charges_e": {"Pt": -2.17, "Cu": -0.23, "Zn": 0.46, "Al": 1.94}, "mean_basin_volumes_Å3": {"Pt": 24.1, "Cu": 13.2, "Zn": 10.9, "Al": 6.1}}, "structure": {"cell": {"a": 6.011}, "sites": [["Pt", "4a", 0, 0, 0], ["Cu", "4b", 0.5, 0.5, 0.5], ["Zn", "4c", 0.25, 0.25, 0.25], ["Al", "4d", 0.75, 0.75, 0.75]], "relaxed_in": "r²SCAN", "starting_structure": "a calculated one from the Open Quantum Materials Database"}, "ground_state": {"method": "r²SCAN", "program": "our DFT code", "energy_above_hull_meV_per_atom": 55, "magnetic_order": "none"}, "run_times": {"this_property": ["Our DFT code, r²SCAN single point with Bader charges (4 atoms, 16×16×16 k-mesh): 13 s on 4 vCPUs (AMD EPYC)."]}}